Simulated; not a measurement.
{"formula": "Ba3Ta2MoO9", "space_group": "P-3m1", "property": "lattice thermal conductivity", "of": {"temperature_K": 300}, "method": {"name": "the phonons' Boltzmann equation with three-phonon, four-phonon and isotope scattering but none by electrons or spins, and wave-like tunnelling between branches, on forces from r²SCAN+U", "program": "The DFT code, phono3py 4.13 and FourPhonon 1.3, with our own scripts for the force constants", "known_error": "In our test on six metals, against the lattice's part in published calculations that have the electrons' scattering, three came within 15% and three were about 2 to 4 times too high, and four carbides and nitrides that we checked for their high values were 4 to 9 times too high."}, "notes": ["The crystal is taken as perfectly ordered, and any mixing of its elements on one kind of site, as in a solid solution, would usually lower the conductivity, and greatly if their masses differ widely.", "The conductivity is a mean over directions, for the perfect lattice as it is at 0 K, whether or not that survives to this temperature.", "The force constants were fitted to the forces in 84 randomly displaced supercells, without the long-range forces of Born charges, which need a gap.", "The forces are those of the ferromagnetic state that was calculated, at 0 K. Heat that the spins carry is left out, and so is their scattering of phonons. That scattering would lower the lattice's part, above all where the spins are disordered.", "The strongest bonds set the cubic forces' share, which says little of a loosely held atom.", "The carriers' medians are weighted by the heat that each mode carries, and that of the free path needn't be the product of the other two. These medians follow whichever modes still carry the heat, so more scattering can raise them.", "Branches are counted from the lowest at each wavevector.", "The phonons' mesh has 567 wavevectors, and a listed mode's share of the heat is that of all its equivalent wavevectors together. The modes nearest Γ also stand for the longer waves that the mesh misses, so their shares, and those of the lowest frequencies, depend on the mesh.", "Tunnelling between branches is in the conductivity, and is left out of the shares of the heat and of the medians.", "An element's sites are numbered in the order in which the structure lists them.", "The heat capacity and the diffusivity too are the vibrations' alone.", "The supercells' electrons are smeared by 0.2 eV, which weakens any anomaly that comes from the Fermi surface.", "Wavevectors q are in the reciprocal axes of the conventional cell.", "The values leave out spin–orbit coupling.", "The remaining notes are on the crystal's structure and ground state.", "r²SCAN+U can choose the wrong magnetic order, or give one to a crystal that really has none."], "caution": "Some of these results are doubtful; see the notes after them.", "structure": {"cell": {"a": 5.806, "c": 7.126}, "sites": [["Ba", "1a", 0, 0, 0], ["Ba", "2d", "1/3", "2/3", 0.3382], ["Ta", "2d", "1/3", "2/3", 0.8316], ["Mo", "1b", 0, 0, 0.5], ["O", "3e", 0.5, 0, 0], ["O", "6i", 0.1713, 0.8287, 0.6749]], "relaxed_in": "r²SCAN+U (U = 2.7 eV on Mo)", "starting_structure": "a calculated one from the Alexandria database"}, "values": {"conductivity_W_per_m_K": 8.5, "conductivity_by_axis_W_per_m_K": {"a": 8.4, "b": 8.4, "c": 8.5}, "isotopically_pure_conductivity_W_per_m_K": 8.5, "conductivity_in_100_nm_grains_W_per_m_K": 5.6, "frequency_below_which_heat_is_carried_in_100_nm_grains_cm-1": {"50%": 105, "90%": 319}, "percent_of_heat_by_the_lowest_three_branches_in_100_nm_grains": 45, "lattice_thermal_diffusivity_mm2_per_s": 3.5, "isochoric_heat_capacity_MJ_per_m3_K": 2.45, "heat_carriers": {"median_free_path_nm": 40, "median_speed_km_per_s": 2.8, "median_lifetime_ps": 14, "percent_of_heat_capacity_that_carries_half_the_heat": 1.1}, "frequency_below_which_heat_is_carried_cm-1": {"50%": 71, "90%": 265}, "percent_of_heat_by_frequency_cm-1": {"0 to 50": 34, "50 to 100": 30, "100 to 150": 13, "150 to 200": 8, "200 to 250": 3, "250 to 300": 3, "300 to 350": 3, "over 350": 5}, "percent_of_heat_by_branch": {"1": 21, "2": 18, "3": 22, "4": 1, "5": 1, "6": 1, "7 to 45": 35}, "modes_that_carry_the_most_heat": [{"branch": 3, "at": "q = (1/9, 0, 0)", "equivalent_wavevectors": 6, "frequency_cm-1": 43, "speed_km_per_s": 5.6, "lifetime_ps": 43, "percent_of_heat": 6.3}, {"branch": 1, "at": "q = (1/9, 0, 0)", "equivalent_wavevectors": 6, "frequency_cm-1": 25, "speed_km_per_s": 3.3, "lifetime_ps": 78, "percent_of_heat": 4.2}, {"branch": 2, "at": "q = (1/9, 0, 0)", "equivalent_wavevectors": 6, "frequency_cm-1": 27, "speed_km_per_s": 3.5, "lifetime_ps": 64, "percent_of_heat": 3.8}, {"branch": 3, "at": "q = (1/9, 0, 1/7)", "equivalent_wavevectors": 6, "frequency_cm-1": 58, "speed_km_per_s": 5.3, "lifetime_ps": 28, "percent_of_heat": 3.1}, {"branch": 3, "at": "q = (0, 0, 1/7)", "equivalent_wavevectors": 2, "frequency_cm-1": 39, "speed_km_per_s": 5.6, "lifetime_ps": 59, "percent_of_heat": 2.9}, {"branch": 3, "at": "q = (0, 1/9, 1/7)", "equivalent_wavevectors": 6, "frequency_cm-1": 59, "speed_km_per_s": 5.1, "lifetime_ps": 22, "percent_of_heat": 2.3}, {"branch": 1, "at": "q = (0, 1/9, 1/7)", "equivalent_wavevectors": 6, "frequency_cm-1": 31, "speed_km_per_s": 3.1, "lifetime_ps": 57, "percent_of_heat": 2.2}, {"branch": 1, "at": "q = (1/9, 0, 1/7)", "equivalent_wavevectors": 6, "frequency_cm-1": 32, "speed_km_per_s": 3.2, "lifetime_ps": 50, "percent_of_heat": 2.1}], "heat_capacity_weighted_anharmonic_linewidth_percent_of_frequency": 1.2, "cubic_forces_at_classical_thermal_displacements_percent_of_harmonic": 15, "four_phonon_percent_of_heat_carrying_phonons_scattering": 5, "tunnelling_percent_of_conductivity": 4}, "ground_state": {"method": "r²SCAN+U", "program": "dft", "energy_above_hull_meV_per_atom": 54, "magnetic_order": "ferromagnetic"}, "notes_on_the_results": {"notes": ["In r²SCAN+U the crystal has no gap, or one of under 0.1 eV. Heat that electrons carry, which is most of a good metal's, is left out, and so is their scattering of phonons. In our test, InAs, InSb and black phosphorus, whose calculated gaps are under 0.1 eV, came within 13% of their measured conductivities. Cu, TiC and θ-TaN came within 15% of the lattice's part in published calculations that have that scattering, but W was 4 times as high. Al was about 2 to 3.5 times as high as published even without it. TiN, HfN, TaC and NbC, which were checked for their high values, were 4 to 9 times as high as published lattice parts.", "The conductivity would be 5% higher without four-phonon scattering, and unchanged in the relaxation-time approximation.", "Our own correction for the longest sound waves, which phono3py's mesh samples poorly, gives 13% of the conductivity.", "The grains' walls are taken to scatter every phonon. The conductivity in grains includes 0.38 W/(m K) of tunnelling, which was calculated again with the walls' scattering added to the modes' widths.", "Tunnelling isn't calculated again for the mean values without four-phonon scattering and with one isotope of each element, but is held at 0.37 W/(m K).", "By the fitted force constants, the lowest optical mode at Γ is 103 cm⁻¹, moving the atoms mostly along c, with 89% of its kinetic energy on Ba (89% on Ba2) and 11% on Ta; and the lowest mode of the waves that double the cell, at A, is 70 cm⁻¹, moving the atoms mostly perpendicular to c, with 58% of its kinetic energy on Ba (36% on Ba1 and 22% on Ba2) and 35% on Ta. A mode can be low because its atoms are heavy, so these shares needn't show which atom is held most loosely.", "A separate calculation of its harmonic spectrum, by frozen waves, found no imaginary mode at its own wavevectors.", "The remaining notes are on the crystal's structure and ground state.", "The lowest calculated mixture of competing phases rests on the fitted energy of Mo, with which that metal's compounds are usually off by 0.1 eV for each of its atoms, and seldom by over 0.3. Alloys and other metal-rich compounds of Mo are left out in r²SCAN+U, and one of them might lower the mixture.", "The Mo ions lie on a symmetry axis and, by a rough count from the net moment, may have their d level partly filled, and no run started from a Jahn–Teller distortion that alternates from ion to ion. So r²SCAN+U could have missed a gap that needs such a distortion, or an order of the orbitals or charges.", "The ground state's Fermi level lies about 0.8 eV above a gap of about 1.3 eV, with 1 electron between them for every 15 atoms.", "The crystal comes out as a metal with its U, which suits insulators: a U favours moments, and an order of charges or orbitals that would open a gap can be missed."]}, "run_times": {"this_property": ["Drawing of randomly displaced supercells: 2 s on 4 vCPUs (AMD EPYC).", "r²SCAN+U single point, 88 runs (spin-polarised): from 43 s (45 atoms, 3×3×3 k-mesh) to 8.5 min (75 atoms, 30 k-points) on 16 vCPUs, summing to 2.5 h.", "phono3py and FourPhonon, phonon Boltzmann transport with three-phonon scattering and randomly sampled four-phonon processes, after a fit of force constants to given forces (15 atoms, 567 three-phonon q-points): 3.3 min on 16 vCPUs (Intel Xeon).", "Together these used 40 vCPU-hours."]}}